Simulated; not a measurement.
{"formula": "InPO4", "space_group": "I-4", "property": "band gap", "method": {"name": "HSE06, without phonons or spin–orbit coupling, but for the values that name the coupling", "program": "dft", "known_error": "In our tests on crystals other than halides to which it gave 4 to 6 eV, HSE06 missed 14 measured band gaps by 0.4 eV on average, nearly always too narrow, and 28 edges of absorption by as much, either way."}, "notes": ["Coordinates of k are in the reciprocal axes of the conventional cell."], "structure": {"cell": {"a": 5.217, "c": 7.632}, "sites": [["In", "2a", 0, 0, 0], ["P", "2c", 0, 0.5, 0.25], ["O", "8g", 0.1431, 0.301, 0.138]], "relaxed_in": "r²SCAN", "starting_structure": "a calculated one from the Open Quantum Materials Database"}, "values": {"band_gap_eV": 5.3, "gap_type": "indirect", "valence_top_at": "zone-boundary point k = (0.5, 0, 0.5)", "conduction_bottom_at": "Γ", "least_direct_gap_eV": 5.69, "least_direct_gap_at": "Γ", "band_gap_with_spin_orbit_eV": 5.3}, "measured": ["Measured on InPO4 (Cmcm): band gap 3.8 eV.", "Measured on InPO4 (orthorhombic, Cmcm): band gap 4.5 eV."], "ground_state": {"method": "r²SCAN", "program": "dft", "energy_above_hull_meV_per_atom": 122, "band_gap_eV": 4.09, "magnetic_order": "none"}, "notes_on_the_results": {"notes": ["Spin–orbit coupling doesn't change the gap in r²SCAN on this structure, and so is taken not to change HSE06's.", "The remaining notes are on the crystal's structure and ground state.", "The crystal lies 122 meV per atom above another structure of this formula, a measured one (COD 2310636) in space group Cmcm."]}, "run_times": {"this_property": ["HSE06 single point (6 atoms, 4×4×4 k-mesh): 7 s on 16 vCPUs (Intel Xeon).", "r²SCAN+SOC single point with band energies (6 atoms, 108 k-points, with a search for the band edges over many further k-points): 12 s on 16 vCPUs (Intel Xeon).", "Together these used 5.1 vCPU-minutes.", "Of these, the runs added for a study of the band edges with spin–orbit coupling (methods run: r²SCAN+SOC) used 3.2 vCPU-minutes.", "A calculation may also rest on runs that weren't added for it."]}}